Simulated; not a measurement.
{"formula": "ZnGaON", "space_group": "Pmc2_1", "property": "elastic stiffness", "method": {"name": "r²SCAN, from the stresses under strains of about 1% with the atoms relaxed, at 0 K", "program": "dft", "known_error": "In our tests of r²SCAN on semiconductors and insulators without moments, the bulk modulus was typically 6% from the measured one (167 crystals), and the shear modulus 4%, mostly too high (57)."}, "notes": ["The constants are the independent ones, in Voigt's notation, with x along a and y in the plane of a and b.", "The first three moduli are a polycrystal's, as Hill's means of Reuss's and Voigt's bounds, and they give the sound speeds and the Debye temperature. The hydrostatic bulk modulus is a single crystal's, in the limit of zero pressure. The minimum conductivity is Cahill's estimate of what vibrations alone would carry in the same solid fully disordered, at high temperature, and isn't the crystal's.", "An elastically stable crystal can still have unstable vibrations.", "The remaining notes are on the crystal's structure and ground state.", "The gap of an oxide of Zn, Cd, In or tetravalent Sn in r²SCAN is often half the real one."], "values": {"bulk_modulus_GPa": 168, "shear_modulus_GPa": 72.0, "young_modulus_GPa": 189, "poisson_ratio": 0.31, "elastically_stable": true, "elastic_constants_GPa": {"C11": 299, "C12": 121, "C13": 99.9, "C22": 260, "C23": 111, "C33": 287, "C44": 62.3, "C55": 62.8, "C66": 68.1}, "density_g_per_cm3": 5.89, "hydrostatic_bulk_modulus_GPa": 167, "bulk_modulus_bounds_GPa": [167, 168], "shear_modulus_bounds_GPa": [71.0, 72.9], "universal_anisotropy_index": 0.14, "bulk_over_shear_modulus": 2.33, "young_moduli_along_x_y_z_GPa": [233, 192, 230], "linear_compressibilities_along_x_y_z_per_TPa": [1.8, 2.14, 2.03], "longitudinal_sound_speed_km_per_s": 6.69, "transverse_sound_speed_km_per_s": 3.5, "mean_sound_speed_km_per_s": 3.91, "debye_temperature_K": 514, "minimum_lattice_thermal_conductivity_W_per_m_K": 1.5}, "structure": {"cell": {"a": 3.203, "b": 5.593, "c": 5.199}, "sites": [["Zn", "2a", 0, 0.1532, 0], ["Ga", "2b", 0.5, 0.329, 0.4868], ["O", "2b", 0.5, 0.3481, 0.8582], ["N", "2a", 0, 0.1821, 0.3791]], "relaxed_in": "r²SCAN", "starting_structure": "a calculated one from the Open Quantum Materials Database"}, "ground_state": {"method": "r²SCAN", "program": "dft", "energy_above_hull_meV_per_atom": 42, "magnetic_order": "none"}, "notes_on_the_results": {"notes": ["The remaining notes are on the crystal's structure and ground state.", "The crystal lies 42 meV per atom above another structure of this formula, one from our own calculations in space group P3m1."]}, "run_times": {"this_property": ["r²SCAN relaxation in a fixed cell for the elastic constants, 6 runs (8 atoms, 192 k-points, 5 steps): 27 to 32 s each on 4 vCPUs (AMD EPYC), summing to 2.9 min."]}}